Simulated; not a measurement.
{"material": "amorphous SiO₂/largely crystalline HfO₂ with an oxide layer of 75% Ba and 25% Lu", "family": "dipole layers between amorphous silica and largely crystalline hafnia", "design": {"dopant": "Ba", "codopant": "Lu", "share": 25}, "added_cations_1e14_per_cm2": {"Ba": 5.44, "Lu": 1.81}, "method": "Learned potentials made this structure. NEP89 quenched the two films, and PET-MAD relaxed them, and then, with every mass set to 25 u, melted the middle of the stack at 5000 K, held it at 3200 K for 4.5 ps, cooled it to 1400 K in 9 ps and then to 100 K, and relaxed it. r²SCAN at 500 eV (PAW, Γ point, dipole correction) then relaxed it for up to 12 steps, towards 0.12 eV/Å. Atoms tagged 0 stayed where the potentials put them, and those tagged 2 moved as one body. The undoped stacks' and crystalline oxides' values were calculated beforehand in the DFT code, with the same PAW files. A threshold shift is the vacuum step of a blank, which is the same stack with a layer of HfO₂, less this stack's.", "check_against_measurements": "This method missed its check: for six elements, differences between mean shifts were 0.32 V off, where 0.25 was allowed and predicting no change gives 0.44. That supports a large change's direction, and not its size. The other quantities are unchecked. No measured shift was compared for Ba. No measured shift was compared for Lu.", "limits": "There is no silicon channel, gate metal or fixed charge, and the layer was put at the interface by hand. The potentials have no explicit long-range electrostatics. PET-MAD's energies favour large dipoles more than r²SCAN's do, so it probably exaggerates differences between layers. The slab's free faces can set its gap. The melt's height is fixed by an assumed volume for each oxide, which the added thickness mostly repeats.", "note": "This is one small glass. Its step scatters from glass to glass by 0.6 to 1.2 V, depending on the layer, so only the mean of many is a prediction. A state's shares are as the DFT code divides it among the atoms, and another division would give other shares.", "zero_of_the_shifts": "The blank only adds HfO₂ to HfO₂, which should shift nothing, yet its vacuum step lies 0.26 ± 0.05 V from that of the stack with no layer, for an unknown cause. So the zero of these shifts is unsure by about that much, and those from the blank were mostly more negative than the measured ones.", "threshold_shift_of_all_cells_V": {"mean": -1.091, "standard_error": 0.083, "cells": 128, "mean_from_the_stack_with_no_layer": -0.827}, "r2SCAN": {"vacuum_step_hafnia_less_silica_eV": 0.41, "slab_gap_eV": 3.368, "highest_filled_state_shares": {"O": 0.93, "Si": 0.0, "Hf": 0.02, "Ba": 0.01, "Lu": 0.04}, "lowest_empty_state_shares": {"O": 0.67, "Si": 0.19, "Hf": 0.0, "Ba": 0.13, "Lu": 0.01}, "threshold_shift_V": -2.112, "largest_force_left_eV_per_angstrom": 0.1, "dopants": {"Ba": {"effective_coordination_number": 5.61, "oxygen_bond_angstrom": 2.714, "share_of_its_oxygens_on_Si": 0.43, "share_of_its_oxygens_on_Hf": 0.68}, "Lu": {"effective_coordination_number": 4.85, "oxygen_bond_angstrom": 2.157, "share_of_its_oxygens_on_Si": 0.44, "share_of_its_oxygens_on_Hf": 0.78}}, "Si_O_Si_bridges": 43, "oxygens_on_one_Si": 10, "O_O_bonds": 0}, "structure_from_the_learned_potentials": {"cell_angstrom": [10.5, 10.5, 30.0], "elements": "O O O O O Si Si Si Si O Si Si O O O O O O O O Si Si O O Si Si O O O O Si O O Si Si O O Si O O Si Si Si Si O Si O O O O O O Si Si O O O Si O O O O O Si O O O O O Si O O Hf O Hf Hf Hf Hf O O O O O O O O O O O Hf O O O O O O O O O O O O O O Hf Hf Hf O O O O O Hf Hf Hf O O O O O Hf Hf Hf Hf Hf Hf O Hf O Hf Hf O O O O O Hf Hf O O Hf O O O Ba Ba O O O O O O Ba Ba Lu O O Ba O Ba Lu", "tags": "01101001111001001110010101100011110000111111101110000111000000000011100122111121112121122122212112121221121221212121121212212222112211112122211211111111111111111", "positions_angstrom": [[1.5, 6.109, 8.803], [0.234, 1.009, 14.57], [10.231, 9.186, 13.014], [9.453, 1.032, 5.476], [5.648, 6.882, 16.012], [4.208, 8.184, 6.481], [9.647, 2.476, 6.271], [8.623, 6.756, 11.33], [0.488, 7.783, 12.607], [3.721, 9.273, 10.719], [8.475, 4.315, 9.508], [3.072, 6.487, 8.67], [7.533, 4.379, 8.172], [9.854, 6.613, 12.44], [8.498, 3.562, 5.857], [2.8, 2.696, 7.795], [2.117, 1.354, 9.985], [9.308, 1.124, 12.428], [1.848, 6.962, 16.184], [9.347, 2.106, 7.834], [7.524, 4.675, 6.586], [9.563, 1.852, 10.981], [7.769, 8.031, 7.915], [3.231, 2.442, 12.065], [6.704, 9.218, 7.944], [10.436, 6.39, 8.974], [7.378, 7.408, 12.031], [3.265, 4.152, 5.711], [8.193, 6.123, 6.201], [9.105, 8.671, 5.675], [1.877, 1.792, 11.491], [5.72, 3.052, 12.773], [9.446, 0.619, 9.941], [4.719, 1.833, 12.595], [9.963, 10.041, 5.987], [0.976, 9.902, 5.468], [5.645, 8.907, 6.76], [2.952, 1.328, 8.66], [5.229, 0.714, 11.462], [9.64, 7.287, 15.526], [0.538, 6.634, 15.187], [3.235, 7.852, 11.326], [0.074, 0.278, 13.18], [4.166, 0.058, 15.258], [9.91, 4.848, 9.025], [2.338, 2.895, 6.238], [4.417, 1.187, 14.065], [3.614, 6.684, 10.19], [9.627, 7.242, 10.104], [3.351, 7.867, 7.834], [0.69, 3.065, 6.106], [9.98, 10.101, 7.61], [4.397, 5.188, 6.349], [4.89, 10.262, 10.168], [5.982, 9.286, 9.436], [2.574, 10.497, 15.66], [5.934, 4.643, 6.146], [2.359, 10.478, 6.083], [3.961, 5.355, 7.917], [3.424, 9.337, 5.661], [2.252, 0.192, 7.715], [2.692, 1.472, 5.488], [4.458, 0.77, 8.923], [8.807, 7.499, 6.808], [10.143, 7.243, 7.671], [4.354, 6.725, 5.734], [1.597, 7.936, 11.434], [8.513, 2.951, 10.406], [0.473, 2.66, 11.313], [9.003, 0.622, 8.391], [7.481, 0.161, 7.961], [3.96, 7.29, 12.632], [3.915, 5.008, 24.103], [5.065, 3.257, 24.528], [0.085, 10.06, 19.148], [1.122, 1.359, 16.526], [5.172, 7.005, 17.979], [0.371, 4.919, 20.142], [10.315, 3.267, 24.532], [1.246, 10.293, 20.886], [6.738, 6.791, 20.972], [3.823, 5.428, 17.697], [2.623, 3.265, 24.479], [1.437, 8.485, 18.928], [5.386, 5.008, 22.714], [0.947, 4.903, 18.302], [0.214, 10.042, 17.11], [5.385, 8.51, 22.712], [10.312, 10.266, 24.527], [8.229, 1.574, 17.144], [7.87, 10.264, 24.478], [7.912, 8.514, 22.52], [5.386, 1.511, 22.709], [4.652, 9.149, 14.706], [2.62, 10.262, 24.475], [6.823, 10.405, 20.875], [7.943, 0.42, 15.687], [2.664, 1.517, 22.52], [1.551, 3.234, 20.795], [2.663, 8.515, 22.515], [7.579, 3.276, 16.32], [5.062, 10.26, 24.524], [5.06, 6.758, 24.527], [10.019, 2.475, 16.714], [7.458, 8.572, 20.328], [1.251, 10.266, 23.002], [7.798, 1.757, 20.339], [7.914, 5.012, 22.522], [10.311, 6.763, 24.528], [6.342, 8.758, 18.672], [7.868, 6.767, 24.478], [9.227, 6.0, 19.757], [6.504, 3.261, 23.002], [2.557, 1.364, 20.265], [1.254, 3.267, 23.004], [6.717, 1.378, 18.603], [4.009, 8.778, 17.655], [7.915, 1.516, 22.521], [9.174, 1.025, 19.076], [7.872, 3.264, 24.479], [2.74, 8.261, 20.39], [3.913, 8.51, 24.1], [9.163, 8.513, 24.106], [7.601, 5.044, 20.338], [6.5, 6.76, 23.003], [9.166, 5.013, 24.106], [2.619, 6.765, 24.471], [3.918, 1.51, 24.103], [1.408, 6.56, 20.886], [2.236, 4.791, 16.624], [6.502, 10.262, 23.002], [0.135, 8.515, 22.716], [6.506, 3.311, 20.865], [9.028, 3.492, 20.206], [4.926, 0.628, 16.592], [9.217, 8.766, 19.683], [9.167, 1.516, 24.107], [5.057, 0.046, 18.558], [0.136, 1.519, 22.716], [2.664, 5.01, 22.518], [1.249, 6.764, 22.999], [1.555, 1.09, 18.57], [4.152, 1.87, 19.256], [0.134, 5.014, 22.714], [9.186, 3.14, 14.331], [7.43, 8.693, 14.718], [4.154, 7.081, 19.856], [6.553, 5.527, 18.67], [3.753, 10.04, 20.111], [7.962, 5.354, 10.668], [1.44, 0.477, 12.316], [0.463, 5.022, 15.315], [5.5, 5.357, 11.784], [8.861, 5.393, 17.214], [2.023, 8.865, 17.002], [3.447, 5.065, 14.985], [1.33, 7.262, 13.879], [4.042, 4.534, 20.209], [2.451, 2.844, 16.468], [5.109, 3.307, 15.984], [3.856, 7.096, 14.804]]}, "structure_after_r2SCAN": {"cell_angstrom": [10.5, 10.5, 30.0], "elements": "O O O O O Si Si Si Si O Si Si O O O O O O O O Si Si O O Si Si O O O O Si O O Si Si O O Si O O Si Si Si Si O Si O O O O O O Si Si O O O Si O O O O O Si O O O O O Si O O Hf O Hf Hf Hf Hf O O O O O O O O O O O Hf O O O O O O O O O O O O O O Hf Hf Hf O O O O O Hf Hf Hf O O O O O Hf Hf Hf Hf Hf Hf O Hf O Hf Hf O O O O O Hf Hf O O Hf O O O Ba Ba O O O O O O Ba Ba Lu O O Ba O Ba Lu", "tags": "01101001111001001110010101100011110000111111101110000111000000000011100122111121112121122122212112121221121221212121121212212222112211112122211211111111111111111", "positions_angstrom": [[1.5, 6.109, 8.803], [0.137, 0.922, 14.565], [10.197, 9.134, 12.968], [9.453, 1.032, 5.476], [5.548, 6.743, 16.024], [4.208, 8.184, 6.481], [9.647, 2.476, 6.271], [8.588, 6.751, 11.317], [0.462, 7.731, 12.596], [3.711, 9.246, 10.722], [8.464, 4.314, 9.521], [3.072, 6.487, 8.67], [7.533, 4.379, 8.172], [9.84, 6.559, 12.38], [8.498, 3.562, 5.857], [2.8, 2.696, 7.795], [2.116, 1.344, 9.984], [9.268, 1.081, 12.402], [1.71, 6.852, 16.19], [9.347, 2.106, 7.834], [7.524, 4.675, 6.586], [9.543, 1.836, 10.982], [7.769, 8.031, 7.915], [3.198, 2.41, 12.078], [6.704, 9.218, 7.944], [10.43, 6.39, 8.983], [7.352, 7.408, 12.024], [3.265, 4.152, 5.711], [8.193, 6.123, 6.201], [9.105, 8.671, 5.675], [1.846, 1.763, 11.496], [5.678, 2.994, 12.832], [9.438, 0.608, 9.933], [4.666, 1.781, 12.641], [9.963, 10.041, 5.987], [0.976, 9.902, 5.468], [5.645, 8.907, 6.76], [2.952, 1.328, 8.66], [5.201, 0.697, 11.472], [9.536, 7.247, 15.464], [0.422, 6.549, 15.161], [3.223, 7.826, 11.339], [0.022, 0.223, 13.16], [4.039, -0.034, 15.269], [9.902, 4.848, 9.037], [2.338, 2.895, 6.238], [4.315, 1.108, 14.08], [3.618, 6.674, 10.186], [9.573, 7.242, 10.074], [3.351, 7.867, 7.834], [0.69, 3.065, 6.106], [9.98, 10.101, 7.61], [4.397, 5.188, 6.349], [4.873, 10.249, 10.178], [5.969, 9.286, 9.427], [2.438, 10.365, 15.623], [5.934, 4.643, 6.146], [2.359, 10.478, 6.083], [3.961, 5.355, 7.917], [3.424, 9.337, 5.661], [2.252, 0.192, 7.715], [2.692, 1.472, 5.488], [4.458, 0.77, 8.923], [8.807, 7.499, 6.808], [10.143, 7.243, 7.671], [4.354, 6.725, 5.734], [1.587, 7.902, 11.437], [8.497, 2.933, 10.389], [0.451, 2.638, 11.3], [9.003, 0.622, 8.391], [7.481, 0.161, 7.961], [3.927, 7.242, 12.643], [3.699, 4.814, 24.125], [4.849, 3.063, 24.55], [-0.121, 9.893, 19.143], [0.993, 1.234, 16.544], [5.002, 6.854, 17.999], [0.183, 4.718, 20.144], [10.098, 3.073, 24.554], [1.028, 10.101, 20.894], [6.521, 6.601, 20.99], [3.678, 5.254, 17.679], [2.406, 3.071, 24.501], [1.232, 8.313, 18.922], [5.169, 4.814, 22.736], [0.789, 4.762, 18.309], [0.026, 9.924, 17.104], [5.168, 8.316, 22.733], [10.095, 10.072, 24.549], [8.092, 1.499, 17.2], [7.653, 10.07, 24.499], [7.695, 8.32, 22.542], [5.17, 1.317, 22.731], [4.602, 9.086, 14.709], [2.404, 10.068, 24.496], [6.608, 10.222, 20.889], [7.791, 0.462, 15.652], [2.448, 1.323, 22.541], [1.352, 3.036, 20.803], [2.446, 8.321, 22.537], [7.469, 3.235, 16.439], [4.846, 10.066, 24.546], [4.843, 6.564, 24.548], [9.896, 2.34, 16.731], [7.257, 8.39, 20.37], [1.034, 10.072, 23.023], [7.594, 1.579, 20.373], [7.697, 4.818, 22.544], [10.094, 6.569, 24.55], [6.138, 8.584, 18.715], [7.652, 6.573, 24.499], [9.044, 5.815, 19.79], [6.287, 3.067, 23.024], [2.37, 1.165, 20.292], [1.037, 3.073, 23.025], [6.548, 1.209, 18.615], [3.866, 8.615, 17.561], [7.698, 1.322, 22.543], [9.012, 0.886, 19.117], [7.656, 3.07, 24.501], [2.497, 8.068, 20.413], [3.696, 8.316, 24.122], [8.947, 8.319, 24.127], [7.411, 4.862, 20.36], [6.283, 6.566, 23.025], [8.95, 4.819, 24.128], [2.402, 6.571, 24.492], [3.702, 1.316, 24.125], [1.207, 6.37, 20.899], [2.074, 4.672, 16.613], [6.285, 10.068, 23.024], [-0.082, 8.321, 22.737], [6.306, 3.127, 20.874], [8.834, 3.31, 20.229], [4.742, 0.544, 16.63], [8.99, 8.605, 19.659], [8.95, 1.322, 24.128], [4.882, -0.113, 18.583], [-0.08, 1.325, 22.738], [2.448, 4.816, 22.539], [1.032, 6.57, 23.021], [1.415, 0.893, 18.564], [3.981, 1.7, 19.324], [-0.082, 4.82, 22.735], [8.998, 2.995, 14.4], [7.306, 8.684, 14.753], [3.919, 6.921, 19.823], [6.394, 5.395, 18.68], [3.537, 9.836, 20.08], [7.928, 5.343, 10.67], [1.39, 0.447, 12.301], [0.31, 4.94, 15.292], [5.45, 5.303, 11.848], [8.694, 5.432, 17.241], [1.85, 8.752, 17.016], [3.311, 4.99, 14.977], [1.266, 7.184, 13.878], [3.831, 4.369, 20.227], [2.311, 2.733, 16.466], [4.983, 3.238, 16.088], [3.754, 7.03, 14.846]]}, "run_times": ["melt and quench of 2 cells with the learned potential PET-MAD, 64 runs (161 atoms): 1,954 to 5,116 s each on 4 vCPUs (AMD EPYC, Intel Xeon).", "r²SCAN relaxation, 128 runs (161 atoms): 110 to 1,022 s each on 16 vCPUs (AMD EPYC, Intel Xeon).", "HSE06 single point, 4 runs (161 atoms): 421 to 685 s each on 16 vCPUs (AMD EPYC, Intel Xeon)."]}